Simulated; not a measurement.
{"formula": "EuTiSiO5", "space_group": "C2/c", "property": "magnetic ordering temperature, exchange couplings and magnons", "method": {"name": "r²SCAN+U (U = 5.4 eV on Eu) linear response, with a classical Monte Carlo", "program": "The DFT code and UppASD 6.0.2", "known_error": "It gave 0.5 to 2.9 times the measured one, and came within a quarter for none."}, "notes": ["The spins are turned slightly, with all the electrons free to relax, and the energy is mapped on E = −Σ J e·e over pairs of unit vectors, so a positive J favours parallel spins.", "The Curie–Weiss temperature is much rougher than an ordering temperature, and can have the wrong sign where couplings compete.", "A coupling's neighbours are the number of such pairs that an atom of its first site has, on average.", "With the same couplings, quantum spins S would have mean-field and Curie–Weiss temperatures (S + 1)/S times as large as these classical ones.", "The model leaves out the spins' dipolar energy, which matters where they order at a few kelvin.", "With a U the couplings and magnons may still be too strong. Classical spins order too low, which can hide that in the temperature.", "The remaining notes are on the crystal's structure and ground state.", "r²SCAN can make the volume of a compound of divalent Eu 5% too small.", "r²SCAN puts europium's filled 4f states too high, so the real gap may be much wider than r²SCAN's.", "r²SCAN can choose the wrong magnetic order, or give one to a crystal that really has none."], "caution": "Some of these results are doubtful; see the notes after them.", "values": {"curie_temperature_K": 3.2, "mean_field_temperature_K": 3.7, "curie_weiss_temperature_K": 3.7, "model_keeps_the_order": true, "magnon_bandwidth_meV": 0.41, "spin_wave_stiffness_meV_Å2": 1.7, "exchange_stiffness_pJ_per_m": 0.05, "mean_spins_with_what_they_induce_μB": {"Eu": 7.0}, "chief_couplings": [{"pair": "Eu–Eu", "distance_Å": 4.05, "neighbours": 2, "J_meV": 0.03}, {"pair": "Eu–Eu", "distance_Å": 4.63, "neighbours": 2, "J_meV": 0.03}, {"pair": "Eu–Eu", "distance_Å": 5.56, "neighbours": 4, "J_meV": 0.1}, {"pair": "Eu–Eu", "distance_Å": 5.92, "neighbours": 2, "J_meV": 0.04}, {"pair": "Eu–Eu", "distance_Å": 6.86, "neighbours": 2, "J_meV": 0.06}, {"pair": "Eu–Eu", "distance_Å": 6.89, "neighbours": 2, "J_meV": 0.05}]}, "structure": {"cell": {"a": 6.658, "b": 8.908, "c": 7.076, "beta": 113.39}, "sites": [["Eu", "4e", 0, 0.332, 0.25], ["Ti", "4a", 0, 0, 0], ["Si", "4e", 0, 0.6832, 0.25], ["O", "4e", 0, 0.0669, 0.25], ["O", "8f", 0.0982, 0.2122, 0.6159], ["O", "8f", 0.1846, 0.4289, 0.9095]], "relaxed_in": "r²SCAN", "starting_structure": "a guess, made by putting other elements into another crystal's structure, and relaxing or resizing it with learned potentials"}, "ground_state": {"method": "r²SCAN", "program": "dft", "energy_above_hull_meV_per_atom": 0, "magnetic_order": "ferromagnetic"}, "notes_on_the_results": {"notes": ["Europium's couplings are weak, so they can be sensitive to the PAW data, to the U, and to the orbitals on which that acts, which here are orthogonalised pseudo-atomic ones.", "In this calculation it is an insulator, with a gap of 0.64 eV. That is judged on a k-mesh, between whose points so narrow a gap may close.", "All of one atom's couplings add up to: Eu +0.96 meV. The model fades them out between 7 and 14 Å, and each sum is of the faded ones, though the chief couplings are given whole.", "In the model this order is stable against every small turn, so no spiral, canting or other order lies lower.", "The magnons are from linear spin-wave theory without anisotropy. Their stiffness is the geometric mean of three principal values that run from 1.1 to 2.3 meV Å².", "The response is on a k-mesh of 180 points, with a smearing of 0.05 eV."]}, "run_times": {"this_property": ["r²SCAN+U single point (16 atoms, 84 k-points, spin-polarised, light settings): 40 s on 4 vCPUs (Intel Xeon).", "r²SCAN+U single point with exchange couplings (16 atoms, 180 k-points, spin-polarised): 5.7 min on 8 vCPUs (Intel Xeon).", "UppASD, classical Heisenberg Monte Carlo temperature scan with the model's ground state and spin waves (2 spins and 118 couplings per cell, supercells of some thousands of spins): 79 s on 2 vCPUs (Intel Xeon).", "Together these used 51 vCPU-minutes."]}}